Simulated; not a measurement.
{"formula": "CrVF5", "space_group": "C2/c", "property": "magnetic ground state among collinear orders", "method": {"name": "r²SCAN+U (U = 1 eV on Cr and 1 eV on V)", "program": "dft", "known_error": "On oxides and halides with a U in our tests, it told rightly whether a magnet has a net moment or is an antiferromagnet in 158 of 184, missed measured ordered moments by 0.3 μB on average, and gave an order to 10 of 11 that really have none. Its competing phases and elements may have used any of our builds. Put on one zero, their energies agreed within 0.13 meV per atom in nine of ten, but about one magnetic run in fifty ended in another state."}, "notes": ["The moments are spins alone, and a site's is that within a sphere whose radius is about 0.4 of its atom's shortest bond.", "A label such as F1 counts that element's sites, in the structure's order.", "In our tests on five chlorides and bromides, the gap in r²SCAN with a U was up to 1.5 eV too narrow. We have tested no fluoride, whose gap may be several eV too narrow."], "caution": "Some of these results are doubtful; see the notes after them.", "values": {"magnetic_order": "antiferromagnetic", "kind_of_order_is_decided_in_this_method": true, "net_moment_μB_per_formula_unit": 0.0, "site_moments_μB": {"Cr": [3.1, -3.1], "V": [1.54, -1.54], "F1": [0.03, -0.03]}, "list_of_orders": [{"order": "the ground state's order (spins opposed in none of the Cr–V pairs at 3.46 Å, none of the V–V pairs at 3.77 Å, all of the Cr–V pairs at 3.85 Å, none at 3.89 Å and all of the Cr–Cr pairs at 5.01 Å)", "energy_meV_per_magnetic_atom": -6.4}, {"order": "parallel spins", "energy_meV_per_magnetic_atom": 0}, {"order": "spins opposed in half of the Cr–V pairs at 3.46 Å, all of the V–V pairs at 3.77 Å, half of the Cr–V pairs at 3.85 Å, half at 3.89 Å and all of the Cr–Cr pairs at 5.01 Å", "energy_meV_per_magnetic_atom": 2.2}, {"order": "Cr opposed to V (spins opposed in all of the Cr–V pairs at 3.46 Å, none of the V–V pairs at 3.77 Å, all of the Cr–V pairs at 3.85 Å, all at 3.89 Å and none of the Cr–Cr pairs at 5.01 Å)", "energy_meV_per_magnetic_atom": 8.5}]}, "measured": ["Measured: saturation moment per atom 0.123 μB."], "structure": {"cell": {"a": 8.603, "b": 6.305, "c": 7.544, "beta": 116.8}, "sites": [["Cr", "4e", 0, 0.4599, 0.25], ["V", "4a", 0, 0, 0], ["F", "4e", 0, 0.1135, 0.25], ["F", "8f", 0.0255, 0.2925, 0.9555], ["F", "8f", 0.2466, 0.0388, 0.6367]], "relaxed_in": "r²SCAN+U (U = 1 eV on Cr and 1 eV on V)", "starting_structure": "a calculated one from the Alexandria database"}, "ground_state": {"method": "r²SCAN+U", "program": "dft", "energy_above_hull_meV_per_atom": 68}, "notes_on_the_results": {"notes": ["By their coarse meshes of k-points, the list's energies can be several meV off.", "Another structure of this formula, one built by analogy in space group C2/c too but with its atoms arranged differently, lies 12 meV per atom below the crystal.", "Spins are parallel out to 3.81 Å, and opposed in all of the Cr–V pairs at 3.85 Å and in none at 3.89 Å. The spins form alternating (100) layers, 3.8 Å apart. The pairs that F bridges at over 140° are Cr–F–V at 3.85 Å (171°), all opposed; and Cr–F–V at 3.89 Å (148°), all parallel.", "This is the lowest state found from ten collinear starts. The list's distances and energies, per Cr or V atom, are from rougher runs with fewer k-points, on the structure relaxed from parallel spins. With the two compared states relaxed and with the full k-points, this state lies 6.6 meV per Cr or V atom below parallel spins. The list leaves out further states, from +2.3 up.", "The electrons with a U may settle in several states, and this is the lowest that a search found in this cell."]}}